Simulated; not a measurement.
{"formula": "SrBi2Ta2O9", "space_group": "Cmc2_1", "property": "a dopant's or impurity's charge states, levels and formation energy", "of": {"defect": "Sb on Sr's site"}, "series": ["Guests on Sr's site in SrBi2Ta2O9 (Cmc2_1)", "Sb on Sr's site in different crystals"], "results": {"r²SCAN": {"method": {"name": "r²SCAN supercell at one k-point, searched from several starting structures in PBEsol, corrected for its size, and set against HSE06's band edges, with the energies of the states that are stable or nearly so from a larger supercell of 252 atoms", "program": "VASP 6.6.1 for the supercells and the alignment of the band edges, and our DFT code for the host's permittivities, gap in HSE06 and competing phases, with our own scripts for the search, the relaxations and the size correction", "known_error": "As it's run here, against 16 measured levels of s and p elements on a site (12 in Si or Ge), this method was 0.09 eV off on average, or 7% of the gap (34% at worst), where guessing mid-gap is 31% off. That passed our mark. It gave no value for 2 more. The tests of the method as it's run here weren't blind: the calculation, and our rules for which values count, were refined after results on those cases had been seen, though nothing was fitted to them. Formation energies were checked only for 8 interstitial 3d metals in Si, and were 0.43 eV (16%) from measured ones on average, and mostly too low.", "formation_energies": "They are VASP's, all raised by 0.08 eV, which is our DFT code's difference from it on single points at a charge of +1, each with its own elements. That is because VASP's PAW files here are lighter."}, "values": {"host_band_gap_in_HSE06_eV": 3.77, "stable_charges": [3, 1], "further_charges_may_be_stable": true, "transition_levels": [{"charges": "+3/+1", "above_valence_band_eV": 1.39, "below_conduction_band_eV": 2.38}], "formation_energy_with_fermi_level_at_valence_band_top_eV": {"+3": -4.72, "+2": -2.85, "+1": -1.95}, "formation_energy_with_fermi_level_in_mid_gap_eV": -0.06, "growth_for_these_energies": {"favours_the_defect": "most", "chemical_potentials_from_elements_at_0_K_eV": {"Sb": -0.14, "Sr": -5.01}, "in_equilibrium_with": ["elemental Bi", "solid Sb₂O₃ from the Materials Project", "solid BiTaO₄ from the Materials Project", "solid SrTa₂O₆ from the Materials Project"]}, "capture_of_a_carrier": {"charge_before": 3, "captures": "electron", "zero_phonon_line_eV": 1.9, "relaxation_energy_eV": 1.71, "mean_phonon_energy_meV": 50, "huang_rhys_factor": 34.0, "classical_barrier_to_nonradiative_capture_eV": 0.01, "emission_peak_if_radiative_eV": null, "emission_width_at_300_K_eV": null}}, "bader_charges": {"method": "Bader's partition of r²SCAN's density in our DFT code, on VASP's structures and spins, in units of e. They are usually much smaller than formal charges.", "by_the_cell's_charge": {"+3": {"guest": 2.94, "atom_that_it_replaces": 1.63, "nearest_neighbours": [{"element": "O", "count": 6, "mean_charge": -1.31, "in_the_perfect_crystal": -1.35}]}, "+1": {"guest": 2.0, "atom_that_it_replaces": 1.63, "nearest_neighbours": [{"element": "O", "count": 3, "mean_charge": -1.36, "in_the_perfect_crystal": -1.37}]}}}, "second_code": {"method": "Our DFT code repeated the stable states in r²SCAN as single points on VASP's structures and spins, with its own PAW files and its own energies of the elements. It then searched each for a lower electronic state, with the spin free and the atoms held. The structures, the band edges, any change in a larger supercell and any hydrogen-like estimate are taken from the first calculation, so those aren't checked.", "levels_above_valence_band": {"(+3/+1)": {"VASP_eV": 1.39, "dft_eV": 1.39, "difference_as_percent_of_the_gap": 0.0}}, "formation_energy_from_the_elements_in_mid_gap": {"VASP_eV": 4.73, "dft_eV": 4.81, "difference_as_percent": 1.8}, "search_by_charge": {"+3": "It found no state more than 0.05 eV lower.", "+1": "It found no state more than 0.05 eV lower."}}, "g0w0": {"method": "Our DFT code ran G₀W₀ from r²SCAN, without spin–orbit coupling, on the host's own cell, with a k-mesh of 5×5×2, and on the defect's closed shells, with the supercell's 112 sites and one k-point. A closed shell's quasiparticle gives the level with the atoms held, and our own code corrects that for the cell's size, taking its charge as a point. VASP's energy of the relaxation that follows is added where an electron leaves, and subtracted where one arrives. A level that takes several electrons at once is the mean of its steps. These levels weren't converged in the cell's size or checked against measurements, and a d or f level can depend strongly on the functional from which G₀W₀ starts.", "host's_gap_eV": 4.11, "levels": {"(+3/+1)": {"r²SCAN's_level_as_percent_of_HSE06's_gap": 37, "G₀W₀'s_level_above_its_valence_band_eV": 1.32, "as_percent_of_its_gap": 32, "steps": [{"from_charge": 3, "to_charge": 2, "G₀W₀'s_level_with_the_atoms_held_eV": 3.69, "r²SCAN's_relaxation_energy_eV": 1.71, "change_in_a_larger_supercell_eV": 0.06}, {"from_charge": 1, "to_charge": 2, "G₀W₀'s_level_with_the_atoms_held_eV": -0.01, "r²SCAN's_relaxation_energy_eV": 0.61}]}}}}, "HSE06": {"method": {"name": "HSE06 supercell at one k-point, with the atoms relaxed from where r²SCAN left them after a search in PBEsol, and corrected for its size, with r²SCAN's changes of energy in a larger supercell of 252 atoms", "program": "Our DFT code, after the semilocal runs in VASP 6.6.1, with our own scripts for the search, the relaxations and the size correction", "known_error": "As it's run here, against 18 measured levels of s and p elements on a site (13 in Si or Ge), this method was 0.08 eV off on average, or 9% of the gap (36% at worst), and mostly too high, where guessing mid-gap is 32% off. That passed our mark. The tests of the method as it's run here weren't blind: the calculation, and our rules for which values count, were refined after results on those cases had been seen, though nothing was fitted to them."}, "values": {"host_band_gap_eV": 3.76, "stable_charges": null, "transition_levels": [{"charges": "+3/+1", "above_valence_band_eV": 1.34, "below_conduction_band_eV": 2.42}, {"charges": "+1/0", "above_valence_band_eV": null, "below_conduction_band_eV": null}]}}, "DD-RSH-CAM": {"method": {"name": "DD-RSH-CAM supercell at one k-point, with the atoms relaxed from where r²SCAN left them after a search in PBEsol, and corrected for its size, with r²SCAN's changes of energy in a larger supercell of 252 atoms", "program": "Our DFT code, after the semilocal runs in VASP 6.6.1, with our own scripts for the search, the relaxations and the size correction", "known_error": "As it's run here, against 16 measured levels of s and p elements on a site (13 in Si or Ge), this method was 0.10 eV off on average, or 10% of the gap (42% at worst), and mostly too high, where guessing mid-gap is 31% off. That passed our mark. It gave no value for 2 more. The tests of the method as it's run here weren't blind: the calculation, and our rules for which values count, were refined after results on those cases had been seen, though nothing was fitted to them."}, "values": {"host_band_gap_eV": 4.43, "stable_charges": null, "transition_levels": [{"charges": "+3/+1", "above_valence_band_eV": 1.73, "below_conduction_band_eV": 2.7}, {"charges": "+1/0", "above_valence_band_eV": null, "below_conduction_band_eV": null}]}}}, "agreement": "This defect has no settled list of stable charges in HSE06 or DD-RSH-CAM, so the functionals aren't compared on those, or on whether it has donor or acceptor levels. The one level that can be compared is (+3/+1): r²SCAN, HSE06 and DD-RSH-CAM put it 37%, 36% and 39% of the way up their gaps, and differ by 3% of the gap. Levels that aren't settled in HSE06 and DD-RSH-CAM are left out of this comparison, and may differ more. These results aren't independent: the hybrids start from r²SCAN's structures and spins, or from each other's, and try no other charge, and r²SCAN takes HSE06's band edges.", "formation_energy_from_the_elements_in_mid_gap": {"about": "The guest comes from its element at 0 K, and any atom that it replaces returns to its own, so no compound limits their chemical potentials. The Fermi level is in the middle of HSE06's gap, and each method has its own lowest charge there. The elements have r²SCAN's structures and magnetic orders in each method, but for weak moments and moves worth under 0.05 eV, and any change that r²SCAN found in a larger supercell is added in each. Unless it's noted otherwise, the r²SCAN and rev-vdW-DF2 values are VASP's, shifted by our DFT code's difference from it on single points in r²SCAN. The HSE06 value comes from the same code and supercells as its levels, with no dispersion forces. The rev-vdW-DF2 value comes from single points in VASP on r²SCAN's structures and spins, at each charge within 0.5 eV of the lowest in r²SCAN. HSE06's and rev-vdW-DF2's formation energies haven't been checked against measurements.", "r²SCAN": {"program": "VASP, shifted towards our DFT code", "charge": 1, "energy_eV": 4.81}, "HSE06": {"program": "our DFT code", "charge": 1, "energy_eV": 4.67, "by_charge_with_fermi_level_at_valence_band_top_eV": {"+3": 0.11, "+1": 2.79}}, "rev-vdW-DF2": {"program": "VASP, shifted towards our DFT code", "charge": 1, "energy_eV": 4.54}, "agreement": {"on_the_sign": "they agree", "spread_eV": 0.27, "spread_as_percent_of_the_mean_size": 6}}, "explaining_quantities": {"about": "These are for the first supercell, and the charges that came out stable, except those whose energy is only an estimate. Each functional relaxes from the last one's structure, and stops once it's predicted to gain under 8 meV more (16 in r²SCAN, after its first step), so distances may be a few hundredths of an Å off its own minimum, or still the last one's. One k-point can split bonds that should be equal, by as much as 6% for a soft centre in a narrow gap, and so a splitting of that size doesn't show a real distortion. A guest's move off its site may be false too. Orbitals are Kohn–Sham ones at the supercell's one k-point, which misses the band edges, and count from that functional's own valence-band top with no correction for the cell's charge, so they aren't transition levels. The nearest atoms needn't all be bonded.", "host_band_edges_on_r²SCAN's_structure_with_the_mean_potentials_aligned": {"r²SCAN": {"valence_band_top_eV": 0.0, "conduction_band_bottom_eV": 2.92}, "HSE06": {"valence_band_top_eV": -0.57, "conduction_band_bottom_eV": 3.2}}, "host_static_permittivity_in_r²SCAN_principal_values": [65.8, 75.7, 85.4], "r²SCAN": {"moments_and_shares": "within VASP's atomic spheres", "nearest_atoms_of_the_replaced_atom_Å": {"O": [2.52, 2.58, 2.58, 2.61, 2.61, 2.7, 2.78, 2.78, 2.88, 3.0, 3.0, 3.03]}, "by_charge": {"+3": {"nearest_atoms_Å": {"O": [1.99, 2.02, 2.03, 2.06, 2.09, 2.11, 3.17, 3.2, 3.27, 3.28], "Ta": [3.02, 3.34]}, "guest_off_its_site_Å": 0.66, "largest_move_of_a_host_atom_Å": 0.68, "the_cell's_moment_μB": 0, "highest_filled_orbital": {"eV": -0.02, "percent_on_the_guest": 0}, "lowest_empty_orbital": {"eV": 2.5, "percent_on_the_guest": 33}}, "+1": {"nearest_atoms_Å": {"O": [2.05, 2.1, 2.2, 2.52, 2.58, 2.74, 2.92, 3.11, 3.11, 3.29], "Ta": [3.17, 3.28]}, "guest_off_its_site_Å": 0.54, "largest_move_of_a_host_atom_Å": 0.23, "the_cell's_moment_μB": 0, "highest_filled_orbital": {"eV": 0.07, "percent_on_the_guest": 16}, "lowest_empty_orbital": {"eV": 3.31, "percent_on_the_guest": 0}}}}, "HSE06": {"moments_and_shares": "Hirshfeld's and Voronoi's, in our DFT code", "nearest_atoms_of_the_replaced_atom_Å": {"O": [2.52, 2.58, 2.58, 2.59, 2.6, 2.69, 2.78, 2.78, 2.88, 2.96, 2.96, 3.04]}, "by_charge": {"+3": {"is_settled": false, "nearest_atoms_Å": {"O": [1.97, 2.01, 2.02, 2.05, 2.06, 2.1, 3.17, 3.2, 3.26, 3.29], "Ta": [3.02, 3.33]}, "guest_off_its_site_Å": 0.66, "largest_move_of_a_host_atom_Å": 0.71, "the_cell's_moment_μB": 0, "highest_filled_orbital": {"eV": 0.01, "percent_on_the_guest": 0}, "lowest_empty_orbital": {"eV": 3.7, "percent_on_the_guest": 26}}, "+1": {"is_settled": false, "nearest_atoms_Å": {"O": [2.04, 2.08, 2.18, 2.54, 2.57, 2.76, 2.96, 3.06, 3.14, 3.24], "Ta": [3.16, 3.26]}, "guest_off_its_site_Å": 0.54, "largest_move_of_a_host_atom_Å": 0.25, "the_cell's_moment_μB": 0, "highest_filled_orbital": {"eV": 0.02, "percent_on_the_guest": 19}, "lowest_empty_orbital": {"eV": 4.2, "percent_on_the_guest": 0}}}}, "DD-RSH-CAM": {"moments_and_shares": "Hirshfeld's and Voronoi's, in our DFT code", "nearest_atoms_of_the_replaced_atom_Å": {"O": [2.53, 2.58, 2.58, 2.59, 2.59, 2.7, 2.78, 2.78, 2.88, 2.91, 2.91, 3.03]}, "by_charge": {"+3": {"is_settled": false, "nearest_atoms_Å": {"O": [1.96, 2.0, 2.02, 2.03, 2.03, 2.09, 3.17, 3.19, 3.22, 3.3], "Ta": [3.01, 3.32]}, "guest_off_its_site_Å": 0.66, "largest_move_of_a_host_atom_Å": 0.72, "the_cell's_moment_μB": 0, "highest_filled_orbital": {"eV": 0.0, "percent_on_the_guest": 0}, "lowest_empty_orbital": {"eV": 4.55, "percent_on_the_guest": 22}}, "+1": {"is_settled": false, "nearest_atoms_Å": {"O": [2.02, 2.04, 2.12, 2.56, 2.57, 2.82, 2.96, 3.03, 3.17, 3.22], "Ta": [3.15, 3.22]}, "guest_off_its_site_Å": 0.59, "largest_move_of_a_host_atom_Å": 0.27, "the_cell's_moment_μB": 0, "highest_filled_orbital": {"eV": -0.02, "percent_on_the_guest": 22}, "lowest_empty_orbital": {"eV": 4.89, "percent_on_the_guest": 0}}}}}, "structure": {"host": {"relaxed_in": "r²SCAN", "relaxed_by": "our DFT code", "cell": {"a": 25.143, "b": 5.553, "c": 5.558}, "sites": [["Sr", "4a", 0, 0.2478, 0], ["Bi", "8b", 0.1999, 0.2819, 0.0875], ["Ta", "8b", 0.0833, 0.2521, 0.4973], ["O", "4a", 0, 0.2068, 0.4833], ["O", "8b", 0.0675, 0.4914, 0.7453], ["O", "8b", 0.0836, 0.0127, 0.2263], ["O", "8b", 0.1567, 0.317, 0.4776], ["O", "8b", 0.2503, 0.0204, 0.2961]], "starting_structure": "a measured one from the Crystallography Open Database"}, "defect_in_r²SCAN": {"supercell_vectors_Å": [[0.0, 0.0, -11.117], [0.0, 11.105, -5.558], [12.571, -2.776, 0.0]], "the_16_nearest_atoms_from_the_guest_by_charge_Å": {"+3": [["O", 0.43, -1.86, -0.56], ["O", 0.34, -0.4, 1.96], ["O", -0.95, 0.92, -1.55], ["O", -1.18, 1.42, 0.92], ["O", 1.7, 1.09, 0.52], ["O", -1.74, -1.06, 0.54], ["Ta", -1.87, 0.0, 2.38], ["O", 0.35, 3.09, -0.65], ["O", 2.74, -1.43, 0.85], ["O", 2.11, 1.41, -2.05], ["O", -1.78, -1.66, -2.19], ["Ta", -1.65, 2.85, -0.55], ["Ta", 2.52, -0.03, 2.21], ["Ta", -1.82, -2.78, -0.57], ["O", 0.43, -0.29, -3.48], ["O", 2.67, -1.47, -2.05]], "+1": [["O", 0.14, -0.02, 2.04], ["O", 0.14, -2.05, -0.41], ["O", -1.91, -0.86, 0.67], ["O", -1.55, 1.74, 0.96], ["O", 2.28, -0.93, 0.76], ["O", 1.86, 1.76, 0.98], ["O", -1.59, 1.63, -1.83], ["O", -2.01, -1.23, -2.03], ["O", 1.87, 1.66, -1.85], ["Ta", -2.06, 0.34, 2.38], ["Ta", -2.05, -2.52, -0.48], ["O", 2.29, -1.22, -2.01], ["Ta", 2.33, 0.33, 2.34], ["O", 0.14, 0.06, -3.36], ["O", 0.13, 3.35, -0.5], ["Ta", 2.32, -2.48, -0.45]]}}}, "notes": {"on all the methods": ["Charges from +3 to +1 were calculated, in a supercell of 112 atoms whose images lie 11.1 Å apart. There, at one mean-value k-point, away from Γ, VASP relaxed 61 defect structures with PBEsol, and then, with r²SCAN, the best at each charge that the defect held. A relaxation stops, often at its first step in the second functional, once it is predicted to gain under 4 meV more in the first or 8 meV in the second (16 after its first step), and that gain is counted. One that runs out of steps may have up to 50 meV left. The size correction (after Kumagai and Oba) uses a static permittivity of 66 to 85 by axis. Of the structures in PBEsol, 36 began from random distortions, at charges of +3, +2 and +1, and two of these came to no usable end. Where PBEsol left other forms near the best there, the lowest few were relaxed in r²SCAN too. Last, four in PBEsol began from the best structure of a nearby charge. That stage found no clearly lower state that is counted.", "Only the nearest neighbours are listed, so longer bonds may be left out.", "Every value leaves out spin–orbit coupling, which in r²SCAN narrows the host's gap by 0.02 eV (1%).", "The host was relaxed with its symmetry kept. On a coarser k-mesh that both codes took, VASP's gap with the supercell's PAW files differs from our DFT code's in HSE06 by −0.061 eV (−1.6%), and in DD-RSH-CAM by −0.062 eV (−1.4%). The conduction-band bottom is set by our DFT code's gap, so depths below it from VASP's cells would change by as much against VASP's own.", "DD-RSH-CAM's share of exact exchange comes from the electronic permittivity in r²SCAN, and wasn't made self-consistent. Fitted to the screening in the random-phase approximation on r²SCAN's bands, its inverse range is 1.40 Å⁻¹.", "The search can still miss a lower structure. In 91 settled defects of a random sample, twelve further random starting structures at each charge that they held lowered the least energy at some Fermi level by over 0.1 eV in 11, in r²SCAN's first supercell. The median of those falls was 0.4 eV (17% of the gap), and the largest 1.9 eV. Counting unstable charges too, 27 of 424 states fell by over 0.1 eV. This record's values include no such further random structures.", "To scale any error here, 0.1 eV is 2.7% of this crystal's gap in HSE06. The tests and other runs of ours that the methods' notes cite mostly used earlier builds of the programs."], "on r²SCAN": ["Aligned by the mean electrostatic potential, HSE06's valence-band top lies 0.57 eV below r²SCAN's, and its conduction-band bottom 0.28 eV above r²SCAN's, whose gap is 2.92 eV with the supercell's settings. Unless it is said below, a deep level stays put while those edges move, so its depth changes by that edge's shift.", "With r²SCAN, VASP also relaxed the states that are stable or nearly so in a larger supercell, of 252 atoms whose images lie 15.1 Å apart, and corrected them likewise. That changed their energies by −0.07 eV at +3, −0.01 eV at +2 and −0.01 eV at +1. The results include those changes, while the structures and the relaxation that follows a capture are the first cell's. Any other charge takes the change of the nearest one that was repeated. Counting from the valence-band top, the first cell alone gave (+3/+1) at 1.36 eV; (+1/0) not settled.", "The level (+3/+1) takes more than one electron at once (negative U), and there the charge +2 lies 0.48 eV higher. It isn't known whether the defect can turn negative.", "At a charge of +3, it has 7 O at 1.99 to 3.17 Å, where Sr had 12 O at 2.53 to 3.03 Å (of which 5 O are now 3.20 to 3.67 Å away), and lies 0.7 Å off the site. At a charge of +1, it has 7 O at 2.05 to 3.11 Å, where Sr had 12 O at 2.53 to 3.03 Å (of which 5 O are now 2.92 to 3.39 Å away), and lies 0.5 Å off the site.", "At a charge of +3 the defect can capture an electron from the conduction-band bottom, which frees 1.90 eV. The atoms then move, by 4.4 amu^½ Å in mass-weighted distance, and give 1.71 eV to phonons, so the emission peaks at 0.19 eV. Of that relaxation, 0.30 eV is the correction for the cell's size, mostly for the ions' polarisation beyond it. The motion and its forces are only those within the cell. By the forces that set off that motion, the phonons' mean energy is 50 meV, and so the Huang–Rhys factor is 34. That makes the band 0.69 eV wide at half its height in the cold, and 0.80 eV at 300 K. The two states' parabolas cross 0.01 eV up, which is the classical barrier to capture without light. Any error in HSE06's gap passes into these energies. This capture is at the level (+3/+2), 1.87 eV above the valence-band top and 1.90 eV below the conduction-band bottom. That isn't among the levels above, since the state at a charge of +2 misses being stable by 0.48 eV where it comes nearest. In that state, with one unpaired electron and 78% of the atoms' spin on one Sb and three O, it has 7 O at 2.05 to 3.19 Å, where Sr had 12 O at 2.53 to 3.03 Å (of which 5 O are now 3.05 to 3.52 Å away), and lies 0.6 Å off the site. Stiff modes rule the phonons' mean energy, so the Huang–Rhys factor is a lower bound. By these energies so much of what the capture frees goes to phonons that it would hardly give light, so its peak and width are only for information. In our tests of an earlier version of this method in GaN, emission peaks were 0.15 to 0.9 eV too low, or 4 to 26% of its gap.", "These further numbers aren't settled. With a calculated band mass of 0.54 free-electron masses, a hydrogen-like model would bind the electron at a charge of 0 by under 0.01 eV.", "No charge more negative than +1 was calculated. The defect may rearrange again to take more carriers, so which of those are stable isn't known.", "These numbers aren't settled, and are only for information. With the Fermi level at the valence-band top, the formation energy came out at 1.82 eV or less at a charge of 0. A bound isn't a run's energy, but that of the next charge with a weakly bound carrier added.", "O₂ is taken as no richer than at 1000 K and 1 bar, and all else is at 0 K. With the Fermi level less than 1.95 eV above the valence-band top its energy is below zero, so it would form until it had pushed the Fermi level back.", "In such a compound of Bi and Ta, HSE06's gap may be too wide as well as too narrow, and the levels' depths err with it. The edges' error also passes into the formation energies of charged states, and of those with a shallow or localised carrier.", "The chemical potentials rest on energies at 0 K in r²SCAN, by our DFT code, of the elements, the host and any competing phases, each relaxed within its symmetry and searched for lower magnetic states in small cells. Those phases were picked from lists of known and predicted crystals by earlier calculations and learned potentials' estimates, so one may have been missed. Unmeasured cells that seem to be only the host with a little of the guest weren't counted.", "The potentials depend on a compound that is made of molecules, and is counted as a solid at 0 K. If it's a gas in a real growth, the defect's cost could differ by an eV or more."], "on HSE06": ["Our DFT code then relaxed the perfect cell and three of the defect's structures in HSE06, on the same lattice. The perfect cell's atoms moved by up to 0.07 Å, which gained 0.29 eV, and the defect's structures were given the same moves beforehand. The valence-band top and the gap of 3.76 eV are HSE06's by our DFT code for the crystal's own cell, whose atoms were relaxed likewise, but on a k-mesh and with its symmetry kept. That narrowed the gap by 0.01 eV.", "The study in r²SCAN has these doubts. No charge more negative than +1 was calculated. The defect may rearrange again to take more carriers, so which of those are stable isn't known. The hybrid started only from its structures, so a level beside a charge of 0 isn't settled here either.", "At each structure's end our DFT code searched for a lower electronic state, with the net spin free. The atoms were held in that search, so it can miss a state that is lower only once they have moved. For the states that count it found none more than 0.03 eV lower.", "With r²SCAN, VASP also relaxed the states that are stable or nearly so in a larger supercell, of 252 atoms whose images lie 15.1 Å apart, and corrected them likewise. That changed their energies by −0.07 eV at +3, −0.01 eV at +2 and −0.01 eV at +1. HSE06 wasn't run in that cell, and its energies at those charges are given the same changes. Any other charge takes the change of the nearest one that was repeated.", "As the Fermi level rises through the gap, the defect's charge seems to go from +3 to +1, then 0. (+3/+1) lies 1.34 eV above the valence-band top and 2.42 eV below the conduction-band bottom. It takes more than one electron at once (negative U), and there the charge +2 lies 0.62 eV higher. (+1/0) isn't settled: at a charge of 0, its electron might trap itself in so polar a crystal, and no distortion that would trap it was calculated. It isn't known whether the defect can turn negative.", "Counting from the valence-band top, the study from r²SCAN's energies, in HSE06's gap of 3.77 eV on r²SCAN's structure, has (+3/+1) at 1.39 eV; (+1/0) not settled. Not all of that study's levels are settled.", "At a charge of +3, it has 7 O at 1.97 to 3.17 Å, where Sr had 12 O at 2.52 to 3.04 Å (of which 5 O are now 3.20 to 3.65 Å away), and lies 0.7 Å off the site, and 3 O atoms have moved 0.6 to 0.7 Å towards the defect's site. At a charge of +1, it has 7 O at 2.04 to 3.06 Å, where Sr had 12 O at 2.52 to 3.04 Å (of which 5 O are now 2.96 to 3.41 Å away), and lies 0.5 Å off the site.", "The defect's own relaxation in HSE06 gained 0.05 eV at +3, 0.03 eV at +2 and 0.04 eV at +1.", "In such a compound of Bi and Ta, HSE06's gap may be too wide as well as too narrow, and the levels' depths err with it."], "on DD-RSH-CAM": ["Our DFT code then relaxed the perfect cell and three of the defect's structures in DD-RSH-CAM, on the same lattice. The perfect cell's atoms moved by up to 0.13 Å, which gained 1.06 eV, and the defect's structures were given the same moves beforehand. The valence-band top and the gap of 4.43 eV are DD-RSH-CAM's by our DFT code for the crystal's own cell, whose atoms were relaxed likewise, but on a k-mesh and with its symmetry kept. That narrowed the gap by 0.03 eV. DD-RSH-CAM's share of exact exchange falls from 100% at short range to 19% at long range, which is the inverse of the crystal's electronic permittivity, and is half way between at 0.3 Å. Where a band edge is made of d levels whose shell isn't full, DD-RSH-CAM's gap can be far too wide: by 1 to 3 eV in the monoxides from MnO to NiO (Liu et al., 2020, J. Phys.: Condens. Matter 32, 015502). In our tests it is 0.7 eV too wide in TiO₂, whose shell is empty, and in LiCoO₂, whose cobalt has no moment, it is 6.5 eV where HSE06 gives 4.2.", "The study in r²SCAN has these doubts. No charge more negative than +1 was calculated. The defect may rearrange again to take more carriers, so which of those are stable isn't known. The hybrid started only from its structures, so a level beside a charge of 0 isn't settled here either.", "At each structure's end our DFT code searched for a lower electronic state, with the net spin free. The atoms were held in that search, so it can miss a state that is lower only once they have moved. For the states that count it found none more than 0.03 eV lower.", "With r²SCAN, VASP also relaxed the states that are stable or nearly so in a larger supercell, of 252 atoms whose images lie 15.1 Å apart, and corrected them likewise. That changed their energies by −0.07 eV at +3, −0.01 eV at +2 and −0.01 eV at +1. DD-RSH-CAM wasn't run in that cell, and its energies at those charges are given the same changes. Any other charge takes the change of the nearest one that was repeated.", "As the Fermi level rises through the gap, the defect's charge seems to go from +3 to +1, then 0. (+3/+1) lies 1.73 eV above the valence-band top and 2.70 eV below the conduction-band bottom. It takes more than one electron at once (negative U), and there the charge +2 lies 0.68 eV higher. (+1/0) isn't settled: at a charge of 0, its electron might trap itself in so polar a crystal, and no distortion that would trap it was calculated. It isn't known whether the defect can turn negative.", "Counting from the valence-band top, the study from r²SCAN's energies, in HSE06's gap of 3.8 eV, has (+3/+1) at 1.39 eV; (+1/0) not settled. That puts (+3/+1) 2.38 eV below HSE06's conduction-band bottom. Not all of that study's levels are settled.", "At a charge of +3, it has 7 O at 1.96 to 3.17 Å, where Sr had 12 O at 2.53 to 3.03 Å (of which 5 O are now 3.19 to 3.61 Å away), and lies 0.7 Å off the site, and 3 O atoms have moved 0.6 to 0.7 Å towards the defect's site. At a charge of +1, it has 6 O at 2.02 to 2.96 Å, where Sr had 12 O at 2.53 to 3.03 Å (of which 6 O are now 2.82 to 3.45 Å away), and lies 0.6 Å off the site.", "The defect's own relaxation in DD-RSH-CAM gained 0.13 eV at +3, 0.08 eV at +2 and 0.08 eV at +1."]}, "run_times": ["HSE06 single point, with a search for lower states, in our DFT code (112 atoms): 852 s on 8 vCPUs (AMD EPYC).", "HSE06 relaxation, with a search for lower states, in our DFT code, 4 runs (112 atoms): 1,200 to 6,746 s each on 8 vCPUs (AMD EPYC, Intel Xeon).", "HSE06 band edges of the host in our DFT code (28 atoms): 61 s on 16 vCPUs (AMD EPYC).", "HSE06 relaxation of the host's own cell in our DFT code (28 atoms): 318 s on 8 vCPUs (AMD EPYC).", "HSE06 band edges of the host in our DFT code (28 atoms): 111 s on 8 vCPUs (AMD EPYC).", "DD-RSH-CAM single point, with a search for lower states, in our DFT code (112 atoms): 1,713 s on 8 vCPUs (AMD EPYC).", "DD-RSH-CAM relaxation, with a search for lower states, in our DFT code, 4 runs (112 atoms): 2,359 to 9,784 s each on 8 vCPUs (AMD EPYC, Intel Xeon).", "DD-RSH-CAM band edges of the host in our DFT code (28 atoms): 129 s on 16 vCPUs (AMD EPYC).", "DD-RSH-CAM relaxation of the host's own cell in our DFT code (28 atoms): 524 s on 8 vCPUs (AMD EPYC).", "DD-RSH-CAM band edges of the host in our DFT code (28 atoms): 783 s on 8 vCPUs (Intel Xeon).", "HSE06 single point of a reference in our DFT code, 2 runs (1 to 2 atoms): 17 to 36 s each on 8 vCPUs (AMD EPYC).", "r²SCAN single point, with a search for lower states, in our DFT code, 3 runs (112 atoms): 195 to 505 s each on 8 vCPUs (AMD EPYC, Intel Xeon).", "r²SCAN single point of a reference in our DFT code, 2 runs (1 to 2 atoms): 3 to 5 s each on 8 vCPUs (AMD EPYC).", "G₀W₀ of the host in our DFT code (28 atoms): 226 s on 16 vCPUs (AMD EPYC).", "G₀W₀ of a doped supercell in our DFT code, 2 runs (112 atoms): 226 to 498 s each on 16 vCPUs (AMD EPYC, Intel Xeon)."]}